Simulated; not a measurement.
{"material": "amorphous SiO₂/largely crystalline HfO₂ with an oxide layer of 50% Al and 50% Ra", "family": "dipole layers between amorphous silica and largely crystalline hafnia", "design": {"dopant": "Ra", "codopant": "Al", "share": 50}, "added_cations_1e14_per_cm2": {"Al": 3.63, "Ra": 3.63}, "method": "Learned potentials made this structure. NEP89 quenched the two films, and PET-MAD relaxed them, and then, with every mass set to 25 u, melted the middle of the stack at 5000 K, held it at 3200 K for 4.5 ps, cooled it to 1400 K in 9 ps and then to 100 K, and relaxed it. r²SCAN at 500 eV (PAW, Γ point, dipole correction) then relaxed it for up to 12 steps, towards 0.12 eV/Å. Atoms tagged 0 stayed where the potentials put them, and those tagged 2 moved as one body. The undoped stacks' and crystalline oxides' values were calculated beforehand in the DFT code, with the same PAW files. A threshold shift is the vacuum step of a blank, which is the same stack with a layer of HfO₂, less this stack's.", "check_against_measurements": "This method missed its check: for six elements, differences between mean shifts were 0.32 V off, where 0.25 was allowed and predicting no change gives 0.44. That supports a large change's direction, and not its size. The other quantities are unchecked. Measured with Al alone, in other stacks: +40 mV for each 10¹⁴/cm² (Suarez-Segovia et al., IEEE Electron Device Letters), and +0.12 V for 0.56 nm of its oxide (Zheng et al., IEEE Transactions on Electron Devices, 2022). No measured shift was compared for Ra.", "limits": "There is no silicon channel, gate metal or fixed charge, and the layer was put at the interface by hand. The potentials have no explicit long-range electrostatics. PET-MAD's energies favour large dipoles more than r²SCAN's do, so it probably exaggerates differences between layers. The slab's free faces can set its gap. The melt's height is fixed by an assumed volume for each oxide, which the added thickness mostly repeats.", "note": "This is one small glass. Its step scatters from glass to glass by 0.6 to 1.2 V, depending on the layer, so only the mean of many is a prediction. A state's shares are as the DFT code divides it among the atoms, and another division would give other shares.", "zero_of_the_shifts": "The blank only adds HfO₂ to HfO₂, which should shift nothing, yet its vacuum step lies 0.26 ± 0.05 V from that of the stack with no layer, for an unknown cause. So the zero of these shifts is unsure by about that much, and those from the blank were mostly more negative than the measured ones.", "threshold_shift_of_all_cells_V": {"mean": -0.494, "standard_error": 0.077, "cells": 127, "mean_from_the_stack_with_no_layer": -0.227}, "r2SCAN": {"vacuum_step_hafnia_less_silica_eV": -1.849, "slab_gap_eV": 4.139, "highest_filled_state_shares": {"Si": 0.0, "O": 0.94, "Hf": 0.05, "Al": 0.0, "Ra": 0.0}, "lowest_empty_state_shares": {"Si": 0.0, "O": 0.39, "Hf": 0.61, "Al": 0.0, "Ra": 0.0}, "threshold_shift_V": 0.43, "largest_force_left_eV_per_angstrom": 0.106, "dopants": {"Al": {"effective_coordination_number": 3.94, "oxygen_bond_angstrom": 1.742, "share_of_its_oxygens_on_Si": 0.8, "share_of_its_oxygens_on_Hf": 0.2}, "Ra": {"effective_coordination_number": 7.04, "oxygen_bond_angstrom": 2.947, "share_of_its_oxygens_on_Si": 0.44, "share_of_its_oxygens_on_Hf": 0.59}}, "Si_O_Si_bridges": 41, "oxygens_on_one_Si": 14, "O_O_bonds": 0}, "structure_from_the_learned_potentials": {"cell_angstrom": [10.5, 10.5, 29.0], "elements": "Si O O Si Si Si Si O O Si Si O Si O O O O O O Si O O Si O O O O Si O Si O Si O O O O O O Si O O O Si O Si O Si Si O Si O Si Si O O Si O O O O O O O Si O Si O O O O O O O O O Hf Hf Hf O O O Hf O Hf O Hf O Hf Hf Hf O O O Hf O O Hf Hf O O Hf Hf O O O Hf O O Hf O O Hf O O O O O Hf Hf O O Hf O O Hf O O Hf Hf O O O O O O O O O O O Hf O O O O O Al O O Ra O O O Al O Ra O O Ra Ra Al Al", "tags": "000110000011010101110110011001011111011101001111100011011110010010101010121212222212222122112112112121211122111211212122112212222111211211211122111111111111111111", "positions_angstrom": [[0.76, 0.581, 5.772], [4.452, 4.374, 7.938], [8.65, 3.185, 6.661], [2.899, 6.869, 13.215], [9.825, 4.888, 10.38], [4.683, 7.5, 6.472], [5.706, 1.906, 5.865], [0.191, 9.733, 6.479], [2.17, 0.05, 5.12], [8.631, 1.666, 6.072], [6.185, 6.855, 10.425], [4.718, 7.425, 10.143], [9.533, 9.768, 7.621], [6.896, 7.949, 11.363], [4.379, 6.017, 5.859], [10.016, 3.76, 11.594], [1.183, 1.844, 6.697], [0.736, 0.235, 11.441], [8.579, 5.577, 11.262], [6.43, 0.094, 14.299], [5.341, 3.475, 5.6], [5.594, 10.358, 9.551], [4.499, 4.663, 11.759], [3.704, 10.429, 7.375], [3.813, 7.754, 7.827], [10.227, 0.271, 13.87], [0.561, 5.919, 10.406], [9.352, 4.511, 7.265], [2.787, 3.875, 5.961], [8.852, 4.513, 12.528], [4.206, 8.718, 5.481], [7.734, 9.157, 11.979], [10.287, 10.08, 9.018], [4.911, 9.927, 18.112], [6.206, 1.687, 14.369], [4.094, 0.173, 11.888], [7.197, 1.58, 5.322], [2.232, 10.023, 13.669], [3.292, 4.244, 9.06], [5.84, 5.523, 11.328], [8.646, 0.603, 7.315], [3.894, 3.86, 10.508], [1.56, 3.396, 6.909], [2.054, 3.38, 8.454], [3.384, 7.258, 9.28], [1.495, 7.338, 12.543], [1.038, 7.346, 10.981], [1.169, 0.512, 12.976], [2.187, 8.034, 10.048], [7.62, 7.162, 7.62], [9.89, 1.242, 5.079], [4.726, 0.668, 8.405], [4.931, 0.884, 10.74], [1.305, 2.051, 13.511], [8.622, 8.436, 7.617], [10.136, 9.882, 10.593], [7.083, 6.705, 9.09], [3.93, 1.512, 9.558], [3.311, 5.601, 12.302], [9.582, 4.357, 8.861], [0.354, 4.46, 6.63], [10.266, 8.31, 10.908], [4.675, 0.869, 5.145], [4.265, 4.461, 6.314], [8.598, 10.153, 11.05], [3.661, 10.243, 5.75], [2.806, 5.772, 9.191], [8.454, 5.859, 7.036], [9.266, 5.227, 13.955], [5.608, 1.663, 7.482], [5.987, 1.913, 11.348], [6.298, 7.531, 6.733], [2.209, 4.994, 20.134], [6.55, 1.536, 23.919], [7.76, 1.272, 19.619], [5.112, 1.534, 22.393], [3.602, 3.424, 19.717], [10.368, 5.03, 22.389], [6.225, 10.283, 22.106], [8.995, 5.029, 23.857], [3.699, 6.79, 21.914], [10.362, 1.534, 22.39], [4.875, 3.787, 13.066], [5.11, 8.536, 22.399], [3.697, 10.288, 21.911], [7.698, 10.283, 23.491], [8.957, 3.274, 21.906], [3.315, 6.69, 19.708], [7.7, 6.782, 23.491], [7.701, 3.279, 23.489], [1.947, 3.213, 18.407], [9.795, 3.212, 18.132], [3.739, 8.54, 23.871], [9.138, 4.466, 15.807], [7.865, 8.912, 19.053], [8.95, 6.784, 21.906], [3.672, 10.146, 19.75], [9.112, 10.325, 19.846], [1.298, 8.535, 23.918], [9.85, 5.085, 20.093], [2.448, 6.784, 23.496], [8.734, 3.043, 19.819], [6.234, 3.283, 22.098], [7.248, 4.943, 16.495], [1.099, 1.525, 16.182], [0.81, 4.933, 18.497], [0.984, 3.282, 22.098], [6.556, 5.03, 23.919], [0.74, 1.552, 18.092], [4.583, 3.667, 17.866], [4.823, 5.027, 20.145], [2.45, 3.282, 23.492], [9.681, 6.943, 17.99], [2.53, 8.494, 19.637], [0.977, 6.784, 22.105], [5.032, 8.471, 20.29], [0.975, 10.285, 22.105], [8.875, 6.918, 19.842], [2.446, 10.285, 23.495], [8.991, 8.534, 23.861], [4.701, 6.762, 18.027], [5.975, 8.266, 18.484], [3.741, 1.535, 23.867], [3.706, 3.281, 21.91], [6.027, 5.09, 18.179], [6.226, 6.785, 22.107], [1.304, 5.032, 23.918], [10.362, 8.535, 22.391], [5.117, 5.032, 22.394], [7.037, 6.521, 19.26], [10.311, 1.513, 20.186], [10.049, 8.522, 20.331], [8.947, 10.285, 21.904], [9.842, 10.343, 17.914], [4.501, 1.606, 20.158], [6.551, 8.533, 23.921], [2.26, 0.5, 18.666], [7.116, 3.74, 19.069], [1.298, 1.538, 23.92], [7.052, 8.021, 16.716], [8.901, 8.572, 17.162], [7.762, 10.165, 15.18], [3.744, 5.033, 23.863], [8.991, 1.529, 23.864], [9.186, 2.634, 15.269], [10.041, 8.533, 15.576], [6.223, 2.65, 12.884], [2.818, 6.459, 14.77], [0.459, 4.867, 16.443], [6.414, 6.8, 14.353], [6.691, 10.111, 12.769], [8.585, 8.434, 13.157], [4.086, 7.964, 13.087], [9.217, 9.455, 14.379], [7.606, 3.641, 12.937], [2.14, 8.435, 16.468], [5.023, 9.881, 14.693], [2.105, 6.342, 18.038], [6.324, 1.571, 17.374], [2.845, 3.929, 15.42], [0.091, 1.775, 14.807], [3.914, 9.692, 13.267]]}, "structure_after_r2SCAN": {"cell_angstrom": [10.5, 10.5, 29.0], "elements": "Si O O Si Si Si Si O O Si Si O Si O O O O O O Si O O Si O O O O Si O Si O Si O O O O O O Si O O O Si O Si O Si Si O Si O Si Si O O Si O O O O O O O Si O Si O O O O O O O O O Hf Hf Hf O O O Hf O Hf O Hf O Hf Hf Hf O O O Hf O O Hf Hf O O Hf Hf O O O Hf O O Hf O O Hf O O O O O Hf Hf O O Hf O O Hf O O Hf Hf O O O O O O O O O O O Hf O O O O O Al O O Ra O O O Al O Ra O O Ra Ra Al Al", "tags": "000110000011010101110110011001011111011101001111100011011110010010101010121212222212222122112112112121211122111211212122112212222111211211211122111111111111111111", "positions_angstrom": [[0.76, 0.581, 5.772], [4.452, 4.374, 7.938], [8.65, 3.185, 6.661], [2.863, 6.774, 13.218], [9.832, 4.86, 10.383], [4.683, 7.5, 6.472], [5.706, 1.906, 5.865], [0.191, 9.733, 6.479], [2.17, 0.05, 5.12], [8.631, 1.666, 6.072], [6.171, 6.844, 10.416], [4.709, 7.426, 10.138], [9.533, 9.768, 7.621], [6.878, 7.918, 11.371], [4.379, 6.017, 5.859], [10.041, 3.738, 11.596], [1.183, 1.844, 6.697], [0.729, 0.158, 11.459], [8.566, 5.523, 11.25], [6.402, 0.024, 14.287], [5.341, 3.475, 5.6], [5.608, 10.339, 9.521], [4.484, 4.638, 11.744], [3.704, 10.429, 7.375], [3.813, 7.754, 7.827], [10.197, 0.142, 13.884], [0.563, 5.888, 10.392], [9.352, 4.511, 7.265], [2.787, 3.875, 5.961], [8.825, 4.439, 12.503], [4.206, 8.718, 5.481], [7.735, 9.115, 11.987], [10.282, 10.068, 9.018], [4.829, 9.69, 18.068], [6.138, 1.614, 14.363], [4.076, 0.016, 11.849], [7.197, 1.58, 5.322], [2.224, 9.948, 13.691], [3.292, 4.239, 9.059], [5.821, 5.512, 11.318], [8.646, 0.603, 7.315], [3.908, 3.822, 10.487], [1.56, 3.396, 6.909], [2.054, 3.38, 8.454], [3.374, 7.258, 9.279], [1.468, 7.282, 12.539], [1.028, 7.311, 10.98], [1.137, 0.412, 13.004], [2.17, 8.018, 10.046], [7.62, 7.162, 7.62], [9.89, 1.242, 5.079], [4.726, 0.668, 8.405], [4.894, 0.797, 10.735], [1.247, 1.954, 13.535], [8.622, 8.436, 7.617], [10.128, 9.835, 10.59], [7.077, 6.703, 9.085], [3.891, 1.447, 9.568], [3.256, 5.543, 12.238], [9.582, 4.357, 8.861], [0.354, 4.46, 6.63], [10.242, 8.259, 10.883], [4.675, 0.869, 5.145], [4.265, 4.461, 6.314], [8.594, 10.106, 11.049], [3.661, 10.243, 5.75], [2.811, 5.767, 9.188], [8.454, 5.859, 7.036], [9.13, 5.162, 13.952], [5.608, 1.663, 7.482], [5.899, 1.851, 11.368], [6.298, 7.531, 6.733], [2.157, 4.794, 20.111], [6.474, 1.316, 23.91], [7.722, 1.05, 19.593], [5.036, 1.314, 22.385], [3.539, 3.215, 19.678], [10.292, 4.81, 22.38], [6.148, 10.063, 22.098], [8.919, 4.809, 23.849], [3.622, 6.57, 21.905], [10.286, 1.314, 22.382], [4.888, 3.797, 13.069], [5.034, 8.316, 22.39], [3.62, 10.068, 21.902], [7.621, 10.063, 23.483], [8.88, 3.054, 21.897], [3.258, 6.489, 19.678], [7.624, 6.562, 23.483], [7.625, 3.059, 23.481], [1.882, 3.011, 18.401], [9.733, 2.986, 18.131], [3.663, 8.32, 23.862], [9.06, 4.34, 15.787], [7.827, 8.687, 19.051], [8.874, 6.564, 21.898], [3.64, 9.945, 19.723], [9.065, 10.114, 19.833], [1.222, 8.315, 23.91], [9.807, 4.868, 20.101], [2.371, 6.564, 23.487], [8.677, 2.829, 19.802], [6.157, 3.063, 22.089], [7.168, 4.757, 16.502], [1.02, 1.349, 16.18], [0.758, 4.758, 18.461], [0.908, 3.062, 22.09], [6.48, 4.81, 23.91], [0.687, 1.356, 18.086], [4.52, 3.47, 17.859], [4.758, 4.814, 20.148], [2.373, 3.062, 23.484], [9.618, 6.661, 17.979], [2.491, 8.299, 19.672], [0.9, 6.564, 22.097], [5.011, 8.281, 20.276], [0.898, 10.065, 22.096], [8.812, 6.685, 19.838], [2.369, 10.065, 23.486], [8.915, 8.314, 23.853], [4.652, 6.564, 18.024], [5.94, 8.063, 18.45], [3.664, 1.315, 23.859], [3.63, 3.061, 21.901], [5.974, 4.883, 18.176], [6.149, 6.565, 22.099], [1.228, 4.812, 23.91], [10.285, 8.315, 22.382], [5.04, 4.812, 22.386], [6.976, 6.313, 19.26], [10.26, 1.295, 20.194], [9.982, 8.287, 20.332], [8.871, 10.065, 21.896], [9.839, 10.112, 17.935], [4.444, 1.396, 20.152], [6.475, 8.313, 23.913], [2.209, 0.291, 18.656], [7.06, 3.54, 19.079], [1.222, 1.318, 23.911], [7.048, 7.844, 16.693], [8.898, 8.338, 17.182], [7.714, 10.1, 15.191], [3.668, 4.813, 23.855], [8.914, 1.309, 23.856], [9.112, 2.526, 15.215], [9.999, 8.393, 15.586], [6.177, 2.59, 12.889], [2.79, 6.332, 14.749], [0.39, 4.622, 16.421], [6.393, 6.698, 14.208], [6.698, 10.088, 12.754], [8.553, 8.371, 13.166], [4.056, 7.86, 13.071], [9.169, 9.351, 14.427], [7.614, 3.496, 12.834], [2.201, 8.386, 16.516], [5.008, 9.78, 14.66], [2.02, 6.195, 18.041], [6.258, 1.388, 17.376], [2.78, 3.736, 15.349], [0.02, 1.652, 14.814], [3.884, 9.58, 13.256]]}, "run_times": ["melt and quench of 2 cells with the learned potential PET-MAD, 64 runs (162 atoms): 1,942 to 4,843 s each on 4 vCPUs (AMD EPYC, Intel Xeon).", "r²SCAN relaxation, 128 runs (162 atoms): 213 to 3,487 s each on 16 vCPUs (AMD EPYC, Intel Xeon).", "HSE06 single point, 4 runs (162 atoms): 489 to 642 s each on 16 vCPUs (AMD EPYC)."]}